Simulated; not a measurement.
{"formula": "CsSiHTeSe", "space_group": "Cm", "property": "relaxed structure and formation energy", "method": {"name": "r²SCAN+rVV10", "program": "dft"}, "notes": ["The values with spin–orbit coupling rest on a further run, with no atom moved. All the others leave it out.", "The hull is built from a list of measured and predicted phases of these elements, in the same method. Most of those were relaxed by a learned potential and then loosely by DFT, which in a few left the potential's cell as it was.", "The formation energy leaves out zero-point energy, which matters with so much hydrogen.", "Our list of phases has no other structure of this formula, so none was compared.", "The gap in r²SCAN+rVV10 is typically 20 to 30% too narrow, by our tests."], "caution": "Some of these results are doubtful; see the notes after them.", "structure": {"cell": {"a": 15.603, "b": 4.009, "c": 5.347, "beta": 114.53}, "sites": [["Cs", "2a", 0, 0, 0], ["Si", "2a", 0.2682, 0, 0.1485], ["H", "2a", 0.2099, 0, 0.3101], ["Te", "2a", 0.7043, 0, 0.814], ["Se", "2a", 0.4188, 0, 0.4031]], "relaxed_in": "r²SCAN+rVV10", "before_relaxation": {"source": "a calculated one from the Alexandria database", "space_group": "Cm", "cell": {"a": 15.342, "b": 4.058, "c": 5.88, "beta": 111.17}, "sites": [["Cs", "2a", 0, 0, 0], ["Si", "2a", 0.2985, 0, 0.2656], ["H", "2a", 0.2438, 0, 0.4325], ["Te", "2a", 0.7308, 0, 0.9715], ["Se", "2a", 0.4511, 0, 0.4541]]}}, "values": {"formation_energy_eV_per_atom": -0.627, "energy_above_hull_meV_per_atom": 44, "cohesive_energy_eV_per_atom": 3.25, "band_gap_eV": 1.44, "gap_is_direct": false, "least_direct_gap_eV": 1.59, "density_g_per_cm3": 4.02, "volume_Å3_per_atom": 30.43, "magnetic_order": "none", "formation_energy_with_spin_orbit_eV_per_atom": -0.624, "band_gap_with_spin_orbit_eV": 1.42, "least_direct_gap_with_spin_orbit_eV": 1.58, "dimensions_of_bonding": 3, "is_polar": true, "nearest_neighbours_Å": {"Si–H": 1.49, "Si–Se": 2.17, "Si–Te": 2.59, "Cs–H": 2.99}, "neighbours": {"Cs": "1 H at 2.99 Å, 4 Se (2 at 3.53 and 2 at 3.54 Å), 1 Si at 3.92 Å, 2 Cs at 4.01 Å and 3 Te (2 at 4.22 and 1 at 4.30 Å) [2 more Te at 4.65 Å]", "Si": "1 H at 1.49 Å, 1 Se at 2.17 Å and 2 Te at 2.59 Å [SiHSeTe₂ tetrahedron, angles 101 to 116°]", "H": "1 Si at 1.49 Å and 1 Cs at 2.99 Å", "Te": "2 Si at 2.59 Å (101° apart) and 3 Cs (2 at 4.22 and 1 at 4.30 Å)", "Se": "1 Si at 2.17 Å and 4 Cs (2 at 3.53 and 2 at 3.54 Å)"}, "lowest_mixture_of_other_formulas": [{"formula": "Cs2SiTe2Se", "space_group": "C2/m", "share_of_atoms": 0.3, "formation_energy_eV_per_atom": -0.959, "structure_is_from": "OQMD"}, {"formula": "Cs2Si2Se5", "space_group": "C2/c", "share_of_atoms": 0.27, "formation_energy_eV_per_atom": -1.002, "structure_is_from": "the Materials Project"}, {"formula": "H2", "space_group": "I4/mmm", "share_of_atoms": 0.2, "formation_energy_eV_per_atom": -0.004, "structure_is_from": "the Materials Project"}, {"formula": "Cs2Si2Te5", "space_group": "C2/c", "share_of_atoms": 0.18, "formation_energy_eV_per_atom": -0.623, "structure_is_by_analogy": true}, {"formula": "Si", "share_of_atoms": 0.05}], "energy_above_that_mixture_meV_per_atom": 44}, "notes_on_the_results": {"notes": ["DFT reaches this structure both by itself and after a learned potential has taken the relaxation's first steps. No distortion of lower symmetry was looked for, except any that an order of spins or orbitals brings, so the crystal may be unstable against one.", "The crystal's relaxation moved far from the starting structure.", "Through its 1 H, 2 Te and 1 Se, Si shares corners with 2 Si (Si–Te–Si 101°). That count leaves out Cs.", "The formation energy is relative to bcc Cs, diamond Si, H₂ molecules, trigonal Te and trigonal Se.", "No moments survive from a start with parallel spins.", "The band gap is indirect, from the zone-boundary point k = (1, 0, 0) to a point near k = (0.74, 0, −0.52). The least direct gap lies at the zone-boundary point k = (0, 0, 0.5). Here k is in the reciprocal axes of the conventional cell."], "on_the_method": {"known_error": "On compounds with a large volume per atom in our tests, it missed measured formation enthalpies by 0.06 eV per atom and volumes by 1.7% on average. Its competing phases and elements may have used any of our builds. Put on one zero, their energies agreed within 0.13 meV per atom in nine of ten, but about one magnetic run in fifty ended in another state."}}, "run_times": {"relaxation_and_ground_state": ["The learned potential PET-MAD, first guess at the structure, which DFT may not use (5 atoms): 14 s on 4 vCPUs (AMD EPYC).", "r²SCAN+rVV10 single point, 4 runs (5 atoms): from 14 s (48 k-points) to 31 s (72 k-points, spin-polarised) on 4 vCPUs (Intel Xeon), summing to 1.7 min.", "r²SCAN+rVV10 relaxation, 4 runs (5 atoms): from 14 s (48 k-points, 2 steps) to 42 s (48 k-points, 8 steps) on 4 vCPUs (Intel Xeon), summing to 1.8 min.", "r²SCAN+rVV10 single point with band energies, 4 runs (5 atoms, 72 k-points): from 8 s (bands at 10 k-points) to 33 s (bands at 147 k-points) on 4 vCPUs (Intel Xeon), summing to 66 s.", "r²SCAN+rVV10+SOC single point with band energies (5 atoms, 48 k-points, bands at 12 k-points): 28 s on 4 vCPUs (Intel Xeon).", "Together these used 21 vCPU-minutes."]}}